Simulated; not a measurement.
{"material": "amorphous Si₄₃Ta₃₉Mg₁₈ oxide", "family": "silicate, aluminate and oxynitride glasses", "design": {"Al": 0, "Mg": 18, "Sr": 0, "La": 0, "Y": 0, "Sc": 0, "Ta": 39, "Ti": 0, "nitrogen": 0}, "nominal_atomic_percent": {"Si": 14.26, "Ta": 12.94, "Mg": 5.97, "O": 66.83}, "method": "A learned potential (a NEP fitted to r²SCAN) cooled 16 melts of about 402 atoms from 3663 K at 7 K/ps in LAMMPS. Anions were kept from pairing in the melts, and any percentage of N in the name is of the anions. The densities and neighbours are the potential's, at 300 K, over the 16 that stayed amorphous. The mean coordination counts the anions around a cation, which lie within 2.7 Å of Mg, 2.1 Å of Si and 2.6 Å of Ta. The neighbours are counted in the same way. The rest are means over small cells, which the potential quenched faster. r²SCAN in the DFT code relaxed the atoms without spin, in a cell whose volume the potential had set, and HSE06 was run on the result. A gap lies between a cell's highest filled and lowest empty levels at Γ, so tail and defect states count. The formation energy is from the elements' crystals and O₂ and N₂ molecules, with no correction. The quench is many orders of magnitude faster than any real melt's, and the glass has no hydrogen or pores, so a deposited film may be denser or lighter. This composition may crystallise or unmix when it is really melted.", "check_against_measurements": {"summary": "This method's density was compared with 56 measurements on bulk silicate, aluminate and oxynitride glasses, of which 23 were new after the potential's last refit. It was 4% low on average and 11% low at worst, in the only glass with Ta, and a change between two glasses was off by 3.7% (root mean square). Only one glass had Ti, and every one with nitrogen also had Mg, Sr, Sc, Y or La. The number density is the same quantity over the known mean mass, so it has the same errors. No deposited film was compared, and nor was any gap, formation energy or coordination number.", "properties": {"density": {"bar": "met", "least_change_taken_as_resolved": "8%"}, "number density": {"bar": "met", "least_change_taken_as_resolved": "8%"}}}, "density_g_per_cm3": {"mean": 4.532, "standard_error": 0.022}, "atoms_per_nm3": {"mean": 68.973, "standard_error": 0.331}, "mean_coordination": {"mean": 4.721, "standard_error": 0.013}, "formation_energy_ev_per_atom": {"mean": -2.927, "standard_error": 0.004}, "r2scan_gap_ev": {"mean": 3.805, "standard_error": 0.104}, "hse06_gap_ev": {"mean": 4.943, "standard_error": 0.102}, "each_glass_density_g_per_cm3": [4.578, 4.64, 4.498, 4.601, 4.548, 4.628, 4.372, 4.696, 4.53, 4.452, 4.433, 4.568, 4.468, 4.597, 4.454, 4.446], "neighbours": {"Mg": {"O": {"number": 4.901, "distance_angstrom": 2.099}}, "Si": {"O": {"number": 4.002, "distance_angstrom": 1.627}}, "Ta": {"O": {"number": 5.429, "distance_angstrom": 1.977}}}, "small_cells": {"asked": 6, "relaxed": 6, "with_hse06": 6, "whose_relaxation_ended_early": 0, "with_crystalline_order": 0}, "run_times": ["a learned potential's quench at 7 K/ps in LAMMPS, 4 melts to a run, 4 runs (401 atoms): 4,552 to 4,653 s each on 4 vCPUs (AMD EPYC).", "a learned potential's quench of 6 small cells in LAMMPS (78 atoms): 171 s on 4 vCPUs (AMD EPYC).", "r²SCAN relaxation, 6 runs (78 to 79 atoms): 63 to 105 s each on 16 vCPUs (AMD EPYC, Intel Xeon).", "r²SCAN single point, 6 runs (78 to 79 atoms): 7 to 27 s each on 16 vCPUs (AMD EPYC, Intel Xeon).", "HSE06 single point, 6 runs (78 to 79 atoms): 16 to 31 s each on 16 vCPUs (AMD EPYC, Intel Xeon)."]}